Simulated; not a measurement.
{"formula": "CaLaNi2Sb2", "space_group": "P6_3/mmc", "property": "electric field gradients and quadrupole couplings", "method": {"name": "r²SCAN", "program": "our DFT code", "known_error": "In our tests on 74 crystals, 83 quadrupole couplings of various elements lay typically 10% from the measured ones, and within 25% four times in five, though small ones can be far off."}, "notes": ["The gradients are for atoms at rest. Vzz is the tensor's principal value of largest size. A coupling is the size of eQVzz/h, for the isotope's tabulated quadrupole moment Q (Stone, IAEA, INDC(NDS)-0833, 2021).", "Spin–orbit coupling is left out, which can move the gradients at and beside Sb. In our tests it moved some heavy elements' by next to nothing, and Bi's in Bi₂Se₃ by over half.", "The gradient at Ni is less sure than the known error says. In our repeats of gradients over 0.3 × 10²¹ V/m² that passed our other checks, our DFT code's and VASP's sizes differed by over a quarter at 17 of 48 sites of Ni and 12 of 44 of Ir, against 4% of all others."], "caution": "Some of these results are doubtful; see the notes after them.", "values": {"sites": {"Ca": {"Vzz_1e21_V_per_m2": -0.62, "asymmetry": 0.0, "isotope": "43Ca", "quadrupole_coupling_size_MHz": 0.611, "highest_NQR_line_MHz": 0.131}, "La": {"Vzz_1e21_V_per_m2": -4.06, "asymmetry": 0.0, "isotope": "139La", "quadrupole_coupling_size_MHz": 20.2, "highest_NQR_line_MHz": 4.34}, "Ni": {"Vzz_1e21_V_per_m2": 2.56, "asymmetry": 0.0, "isotope": "61Ni", "quadrupole_coupling_size_MHz": 10.0, "highest_NQR_line_MHz": 5.01}, "Sb": {"Vzz_1e21_V_per_m2": -3.2, "asymmetry": 0.0, "Vzz_axis": "along c", "isotope": "121Sb", "quadrupole_coupling_size_MHz": 42.1, "highest_NQR_line_MHz": 12.6}}}, "structure": {"cell": {"a": 4.33, "c": 17.217}, "sites": [["Ca", "2a", 0, 0, 0], ["La", "2b", 0, 0, 0.25], ["Ni", "4f", "1/3", "2/3", 0.1278], ["Sb", "4f", "1/3", "2/3", 0.6211]], "relaxed_in": "r²SCAN", "starting_structure": "a calculated one, made by putting other elements into a structure from the Materials Project or the Crystallography Open Database and relaxing it with the learned potential PET-OMat"}, "ground_state": {"method": "r²SCAN", "program": "our DFT code", "energy_above_hull_meV_per_atom": 45, "magnetic_order": "none"}, "notes_on_the_results": {"notes": ["By Löwdin's projections, Sb's p orbital along the axis of Vzz holds 1.40 electrons, and the two across it 1.29 each on average. These counts move charge from anions to cations, so they compare only between sites with like neighbours, and to about 0.03 electron. In our tests an imbalance of under 0.2 electron followed the gradient poorly.", "At Ca, La and Ni, a coarser mesh of k-points may change the gradient by up to a quarter, or by 0.04 × 10²¹ V/m² where it is small."]}, "run_times": {"this_property": ["Our DFT code, r²SCAN single point with electric field gradients (12 atoms, 900 k-points): 22 s on 16 vCPUs (Intel Xeon).", "Our DFT code, r²SCAN single point with electric field gradients (12 atoms, 432 k-points): 48 s on 4 vCPUs (Intel Xeon).", "Our DFT code, r²SCAN single point (12 atoms, 432 k-points): 57 s on 4 vCPUs (Intel Xeon).", "Together these used 13 vCPU-minutes."]}}